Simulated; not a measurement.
{"formula": "LaNbSn", "space_group": "P4/nmm", "property": "electric field gradients and quadrupole couplings", "method": {"name": "r²SCAN", "program": "dft", "known_error": "In our tests on 74 crystals, none a known magnet or with a U, 83 quadrupole couplings lay typically 10% from the measured ones, but small ones can be far off, and in four salts with nearly degenerate d orbitals Fe's Mössbauer splittings were mostly 1.6 to 3 times too large."}, "notes": ["The gradients are for atoms at rest. Vzz is the tensor's principal value of largest size. A coupling is the size of eQVzz/h, for the isotope's tabulated quadrupole moment Q (Stone, IAEA, INDC(NDS)-0833, 2021).", "Spin–orbit coupling is left out, which can move the gradients at and beside Sn. In our tests it moved some heavy elements' by next to nothing, and Bi's in Bi₂Se₃ by over half.", "The gradients are those of the magnetic state, whose order, uneven filling of the orbitals or slight distortion can give a site a gradient or an asymmetry that the structure's symmetry forbids. Where it makes a site's atoms differ, the largest is given. An NQR line leaves out the hyperfine field of that order, which would split it.", "The remaining notes are on the crystal's structure and ground state.", "r²SCAN can give a metal moments that are too large, or that the real one lacks, and can choose the wrong order."], "caution": "Some of these results are doubtful; see the notes after them.", "values": {"sites": {"La": {"Vzz_1e21_V_per_m2": -2.05, "asymmetry": 0.0, "isotope": "139La", "quadrupole_coupling_size_MHz": 10.2, "highest_NQR_line_MHz": 2.19}, "Nb": {"Vzz_1e21_V_per_m2": 1.29, "asymmetry": 0.0, "Vzz_axis": "along c", "isotope": "93Nb", "quadrupole_coupling_size_MHz": 9.95, "highest_NQR_line_MHz": 1.66}, "Sn": {"Vzz_1e21_V_per_m2": -1.57, "asymmetry": 0.0}}}, "structure": {"origin_choice": 2, "cell": {"a": 4.28, "c": 8.769}, "sites": [["La", "2c", 0.25, 0.25, 0.3538], ["Nb", "2a", 0.75, 0.25, 0], ["Sn", "2c", 0.25, 0.25, 0.7729]], "relaxed_in": "r²SCAN", "starting_structure": "a calculated one from the Alexandria database"}, "ground_state": {"method": "r²SCAN", "program": "dft", "energy_above_hull_meV_per_atom": 145, "magnetic_order": "ferromagnetic"}, "notes_on_the_results": {"notes": ["By Löwdin's projections, Nb's d orbitals hold 4.26 electrons, and dxy + dx²−y² − (dxz + dyz)/2 − dz² is +0.09, with z along the axis of Vzz. These counts move charge from anions to cations, so they compare only between sites with like neighbours, and to about 0.03 electron. A positive imbalance makes Vzz more positive, but uneven p orbitals, which aren't counted, often outweigh it.", "At La and Sn, a coarser mesh of k-points may change the gradient by up to a quarter, or by 0.04 × 10²¹ V/m² where it is small."]}, "run_times": {"this_property": ["r²SCAN single point with electric field gradients, 2 runs (6 atoms, spin-polarised): 28 s (1,152 k-points) and 45 s (2,400 k-points) on 16 vCPUs (Intel Xeon).", "r²SCAN single point (6 atoms, 512 k-points, spin-polarised): 61 s on 4 vCPUs (Intel Xeon).", "Together these used 24 vCPU-minutes."]}}